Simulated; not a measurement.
{"formula": "LuNi2B2C", "space_group": "I4/mmm", "property": "relaxed structure and ground state", "method": {"name": "rev-vdW-DF2", "program": "VASP 6.6.1", "in_general": "The crystal is relaxed with density functional theory in VASP, a plane-wave PAW code, using rev-vdW-DF2, a nonlocal van der Waals functional, with spin. DFT starts from a learned potential's guess (PET-MAD or PET-OMat) where that lies near the starting structure, and from the starting structure too where the guess goes far. A few collinear magnetic orders are tried wherever a moment survives, and the relaxation keeps the starting symmetry unless such an order lowers it. All this is at 0 K, for perfectly ordered crystals, without zero-point energy, spin–orbit coupling or a Hubbard U. VASP gives the energies, forces and stresses, and our own optimiser moves the atoms and the cell, with the stress corrected for the finite cutoff."}, "values": {"volume_Å3_per_atom": 10.47, "density_g_per_cm3": 8.62, "formation_energy_eV_per_atom": -0.527, "band_gap_eV": 0.0, "magnetic_order": "none"}, "structure": {"cell": {"a": 3.455, "c": 10.52}, "sites": [["Lu", "2a", 0, 0, 0], ["Ni", "4d", 0, 0.5, 0.25], ["B", "4e", 0, 0, 0.3586], ["C", "2b", 0, 0, 0.5]], "relaxed_in": "rev-vdW-DF2", "starting_structure": "a calculated one from the Materials Project", "before_relaxation": {"space_group": "I4/mmm", "cell": {"a": 3.466, "c": 10.546}, "sites": [["Lu", "2a", 0, 0, 0], ["Ni", "4d", 0, 0.5, 0.25], ["B", "4e", 0, 0, 0.359], ["C", "2b", 0, 0, 0.5]]}}, "notes_on_the_results": {"notes": ["Relaxed LuNi₂B₂C: space group I4/mmm, 6 atoms in the primitive cell, 10.47 Å³ per atom, 8.62 g/cm³", "Neighbours: Lu has 4 C at 2.44 Å, 8 B at 2.86 Å, 8 Ni at 3.15 Å and 4 Lu at 3.46 Å. Ni has 4 B at 2.07 Å, 4 Ni at 2.44 Å and 4 Lu at 3.15 Å [NiB₄ tetrahedron]. B has 1 C at 1.49 Å and 4 Ni at 2.07 Å. C has 2 B at 1.49 Å (180° apart) and 4 Lu at 2.44 Å.", "Formation energy: −0.527 eV per atom, from hcp Lu (space group P6_3/mmc), ferromagnetic fcc Ni (space group Fm-3m), α-rhombohedral B (space group R-3m) and graphite (space group P6_3/mmc).", "Magnetism: no moments. No lower state came from starting with parallel or opposed spins.", "Band gap (rev-vdW-DF2): none, so it is a metal. The density of states at the Fermi level, averaged over about 0.1 eV, is 0.59 per eV per atom."]}, "run_times": {"this_calculation": ["VASP, rev-vdW-DF2 single point, 12 runs: from 30 s (6 atoms, 72 k-points, spin-polarised, light settings) to 3.0 min (12 atoms, 200 k-points, spin-polarised, light settings) on 16 vCPUs, summing to 14 min.", "The learned potential PET-OMat, finite-difference Hessian to precondition DFT's relaxation, 2 runs (6 atoms): 4 to 5 s each on 4 vCPUs (AMD EPYC).", "VASP, rev-vdW-DF2 relaxation, 2 runs (6 atoms): 2.4 min (288 k-points, 5 steps) and 3.0 min (800 k-points, 3 steps) on 16 vCPUs (AMD EPYC).", "VASP, rev-vdW-DF2 single point with band energies (6 atoms, 800 k-points, bands at 172 k-points): 89 s on 16 vCPUs (AMD EPYC).", "Together these used 5.7 vCPU-hours."]}}